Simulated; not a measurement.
{"formula": "RhGa5", "space_group": "Cmcm", "property": "relaxed structure and formation energy", "method": {"name": "r²SCAN", "program": "dft", "known_error": "On alloys and other crystals with few anions or none in our tests, it missed measured formation enthalpies by 0.05 eV per atom and volumes by 1.5% on average. Its competing phases and elements may have used any of our builds. Put on one zero, their energies agreed within 0.13 meV per atom in nine of ten, but about one magnetic run in fifty ended in another state."}, "notes": ["A learned potential took the relaxation's first steps, and DFT finished it. No distortion of lower symmetry was looked for, except any that an order of spins or orbitals brings, so the crystal may be unstable against one.", "The hull is built from a list of measured and predicted phases of these elements, in the same method. Most of those were relaxed by a learned potential and then loosely by DFT, which in a few left the potential's cell as it was.", "In our tests the cohesive energies of 22 transition metals missed by 0.4 eV per atom on average, and a compound carries its elements' errors in proportion.", "The states at the Fermi level are averaged over about 0.1 eV.", "A label such as Ga1 counts that element's sites, in the structure's order.", "The formation energy is relative to fcc Rh and α-Ga."], "values": {"formation_energy_eV_per_atom": -0.278, "energy_above_hull_meV_per_atom": 40, "cohesive_energy_eV_per_atom": 3.55, "band_gap_eV": 0.0, "states_at_fermi_level_per_eV_per_atom": 0.36, "unenhanced_sommerfeld_coefficient_mJ_per_K2_per_mol_of_atoms": 0.84, "density_g_per_cm3": 7.29, "volume_Å3_per_atom": 17.15, "magnetic_order": "none", "dimensions_of_bonding": 3, "is_polar": false, "nearest_neighbours_Å": {"Rh–Ga": 2.52, "Ga–Ga": 2.56}, "neighbours": {"Rh": "9 Ga at 2.52 to 2.66 Å [tricapped trigonal prism]", "Ga1": "3 Rh (1 at 2.52 and 2 at 2.66 Å) and 10 Ga (2 at 3.00, 4 at 3.01 and 4 at 3.07 Å)", "Ga2": "1 Rh at 2.53 Å and 8 Ga at 2.56 to 3.01 Å", "Ga3": "9 Ga at 2.56 to 3.20 Å and 2 Rh at 2.57 Å"}, "shortest_distances_of_other_pairs_Å": {"Rh–Rh": 3.84}, "lowest_mixture_of_other_formulas": [{"formula": "Rh4Ga21", "space_group": "Cmce", "share_of_atoms": 0.926, "formation_energy_eV_per_atom": -0.308, "structure_is_from": "the Materials Project"}, {"formula": "RhGa3", "space_group": "Cmcm", "share_of_atoms": 0.074, "formation_energy_eV_per_atom": -0.449}], "energy_above_that_mixture_meV_per_atom": 40}, "structure": {"cell": {"a": 3.836, "b": 8.743, "c": 12.274}, "sites": [["Rh", "4c", 0, 0.1429, 0.25], ["Ga", "4c", 0, 0.8542, 0.25], ["Ga", "8f", 0, 0.2793, 0.0687], ["Ga", "8f", 0, 0.4381, 0.6227]], "relaxed_in": "r²SCAN", "before_relaxation": {"source": "a calculated one from the Alexandria database", "space_group": "Cmcm", "cell": {"a": 3.878, "b": 8.893, "c": 12.385}, "sites": [["Rh", "4c", 0, 0.1408, 0.25], ["Ga", "4c", 0, 0.8517, 0.25], ["Ga", "8f", 0, 0.276, 0.0681], ["Ga", "8f", 0, 0.4428, 0.6227]]}}, "notes_on_the_results": {"notes": ["Another structure of this formula, one from Alexandria in space group I4/mcm, lies 39 meV per atom below the crystal. That structure has a formation energy of −0.317 eV per atom and 16.6 Å³ per atom, and is listed with 12 atoms in its primitive cell. On its own mesh of k-points, that structure's gap is zero in r²SCAN.", "No lower state came from starting with parallel or opposed spins."]}, "run_times": {"relaxation_and_ground_state": ["The learned potential PET-MAD, first guess at the structure, which DFT may not use (12 atoms): 14 s on 4 vCPUs (AMD EPYC).", "r²SCAN single point, 6 runs (12 atoms): from 21 s (160 k-points, light settings) to 51 s (160 k-points, spin-polarised, light settings) on 4 vCPUs (Intel Xeon), summing to 3.2 min.", "r²SCAN single point, 5 runs: from 7 s (12 atoms, 480 k-points) to 33 s (24 atoms, 96 k-points, spin-polarised, light settings) on 16 vCPUs, summing to 86 s.", "r²SCAN relaxation, 2 runs (12 atoms): 9 s (225 k-points, 7 steps) and 14 s (480 k-points, 6 steps) on 16 vCPUs (AMD EPYC).", "r²SCAN single point with band energies (12 atoms, 240 k-points, bands at 223 k-points): 22 s on 16 vCPUs (Intel Xeon).", "Together these used 49 vCPU-minutes."]}}